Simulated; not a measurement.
{"material": "amorphous Ti₀.₆Be₀.₄O₁.₁₆N₀.₂₉ on 4H-SiC", "family": "amorphous insulators on GaN and silicon carbide", "design": {"channel": "4H-SiC", "host": "Ti", "guest": "Be", "share": 0.4, "nitrogen": 0.2}, "what": "one periodic stack of amorphous Ti₀.₆Be₀.₄O₁.₁₆N₀.₂₉ and 4H-SiC(0001), with two interfaces", "formula": "Be18Ti27C120H24N16O60Si120", "method": "Quenched from the melt with the learned potential PET-MAD, and partly relaxed in r²SCAN with the channel's inner planes held. The barriers use this stack's line-up, HSE06 edges for the channel, and dielectric-dependent PBE0 edges for the vibrating glass. The channel is two mirrored halves, whose backs are capped with hydrogen and face each other across a gap.", "check_against_measurements": {"summary": "Barriers for holes were compared with 18 photoemission values from three groups, mostly of simple oxides on GaN. A change of insulator within one group's values was 0.63 eV off, against 1.03 eV for predicting no change, but among the metal oxides alone it was hardly better than predicting no change. Barriers for electrons failed the same check (1.6 eV off, no better than no change), and oxynitrides, the interface's own dipole and the other properties are unchecked.", "properties": {"barrier for holes": {"bar": "missed, with an error in a change of 0.63 eV, where 0.5 was allowed and predicting no change gives 1.03", "least_change_taken_as_resolved": "0.65 eV"}}, "failed": {"barrier for electrons": "an error in a change of 1.63 eV, against a bar of 0.50 and 1.60 for predicting no change"}}, "known_limit": "Against 12 measured cases on GaN and SiC, ten of this method's conduction edges were within about 0.8 eV, as often high as low. MgO's was about 3 eV too low, and that of an oxide of Al and Ti 1.5 eV too high. So a change in the barrier for electrons between insulators was no better than predicting none.", "caveats": ["By our own rule, a cell is partly crystallised if its cations' strongest Bragg peak is over half a perfect crystal's. Glassy ones have 0.15 to 0.4 of it, and some lie between.", "The hybrid's gaps of these glasses can miss those of real films by about 2 eV either way. Silica's is 9.9 eV against a measured 8.9 (Afanas'ev and Stesmans, 2000), and MgO's barriers on GaN are 2.3 eV for holes and 0.1 for electrons, against a measured 1.2 and 2.8 (Supardan and colleagues, 2019)."], "quench_ps": 14.1, "partly_crystallised": false, "strongest_bragg_peak_of_the_cations": 0.246, "barriers_ev": {"electrons": -0.861, "holes": 1.431}, "r2scan_gap_at_one_k_point_ev": 1.572, "largest_force_left_ev_angstrom": 0.102, "structure_from_learned_potential": {"lattice_angstrom": [[9.228, 5.328, 0.0], [-9.228, 5.328, 0.0], [0.0, 0.0, 42.998]], "sites_fractional": [["Si", 0.9985, 0.4988, 0.6372], ["Si", 0.163, 0.8387, 0.6385], ["Si", 0.9986, 0.006, 0.6362], ["Si", 0.1708, 0.3393, 0.6372], ["Si", 0.3286, 0.6712, 0.6385], ["Si", 0.3313, 0.1687, 0.6372], ["Si", 0.504, 0.5029, 0.6378], ["Si", 0.6702, 0.8386, 0.638], ["Si", 0.4972, 0.0018, 0.6394], ["Si", 0.6707, 0.3358, 0.6382], ["Si", 0.8354, 0.6677, 0.6373], ["Si", 0.8341, 0.1677, 0.6368], ["C", 0.1629, 0.6696, 0.6231], ["C", 0.3323, 0.0022, 0.6233], ["C", 0.1675, 0.171, 0.6222], ["C", 0.3375, 0.5069, 0.6234], ["C", 0.4987, 0.8352, 0.6243], ["C", 0.5017, 0.3341, 0.6236], ["C", 0.6684, 0.6689, 0.6234], ["C", 0.8335, 0.0035, 0.6212], ["C", 0.6659, 0.1676, 0.6236], ["C", 0.8338, 0.5007, 0.6224], ["C", 0.998, 0.8372, 0.6225], ["C", 0.0016, 0.3347, 0.6225], ["Si", 0.1659, 0.6673, 0.5792], ["Si", 0.3332, 0.0002, 0.5793], ["Si", 0.1667, 0.1674, 0.5786], ["Si", 0.3344, 0.5018, 0.5792], ["Si", 0.4995, 0.8336, 0.5797], ["Si", 0.5004, 0.3332, 0.5792], ["Si", 0.6668, 0.6671, 0.5792], ["Si", 0.8333, 0.0006, 0.5783], ["Si", 0.6661, 0.1665, 0.5793], ["Si", 0.8334, 0.5, 0.5788], ["Si", 0.9996, 0.8338, 0.5789], ["Si", 0.0003, 0.3333, 0.5788], ["C", 0.1667, 0.5, 0.5643], ["C", 0.3333, 0.8333, 0.5643], ["C", 0.1667, 1.0, 0.5643], ["C", 0.3333, 0.3333, 0.5643], ["C", 0.5, 0.6667, 0.5643], ["C", 0.5, 0.1667, 0.5643], ["C", 0.6667, 0.5, 0.5643], ["C", 0.8333, 0.8333, 0.5643], ["C", 0.6667, 1.0, 0.5643], ["C", 0.8333, 0.3333, 0.5643], ["C", 0.0, 0.6667, 0.5643], ["C", 0.0, 0.1667, 0.5643], ["Si", 0.1667, 0.5, 0.5202], ["Si", 0.3333, 0.8333, 0.5202], ["Si", 0.1667, 1.0, 0.5202], ["Si", 0.3333, 0.3333, 0.5202], ["Si", 0.5, 0.6667, 0.5202], ["Si", 0.5, 0.1667, 0.5202], ["Si", 0.6667, 0.5, 0.5202], ["Si", 0.8333, 0.8333, 0.5202], ["Si", 0.6667, 1.0, 0.5202], ["Si", 0.8333, 0.3333, 0.5202], ["Si", 0.0, 0.6667, 0.5202], ["Si", 0.0, 0.1667, 0.5202], ["C", 0.1667, 0.6667, 0.5055], ["C", 0.3333, 0.0, 0.5055], ["C", 0.1667, 0.1667, 0.5055], ["C", 0.3333, 0.5, 0.5055], ["C", 0.5, 0.8333, 0.5055], ["C", 0.5, 0.3333, 0.5055], ["C", 0.6667, 0.6667, 0.5055], ["C", 0.8333, 0.0, 0.5055], ["C", 0.6667, 0.1667, 0.5055], ["C", 0.8333, 0.5, 0.5055], ["C", 0.0, 0.8333, 0.5055], ["C", 0.0, 0.3333, 0.5055], ["Si", 0.1667, 0.6667, 0.4616], ["Si", 0.3333, 0.0, 0.4616], ["Si", 0.1667, 0.1667, 0.4616], ["Si", 0.3333, 0.5, 0.4616], ["Si", 0.5, 0.8333, 0.4616], ["Si", 0.5, 0.3333, 0.4616], ["Si", 0.6667, 0.6667, 0.4616], ["Si", 0.8333, 0.0, 0.4616], ["Si", 0.6667, 0.1667, 0.4616], ["Si", 0.8333, 0.5, 0.4616], ["Si", 0.0, 0.8333, 0.4616], ["Si", 0.0, 0.3333, 0.4616], ["C", 1.0, 0.5, 0.4471], ["C", 0.1667, 0.8333, 0.4471], ["C", 0.0, 0.0, 0.4471], ["C", 0.1667, 0.3333, 0.4471], ["C", 0.3333, 0.6667, 0.4471], ["C", 0.3333, 0.1667, 0.4471], ["C", 0.5, 0.5, 0.4471], ["C", 0.6667, 0.8333, 0.4471], ["C", 0.5, 1.0, 0.4471], ["C", 0.6667, 0.3333, 0.4471], ["C", 0.8333, 0.6667, 0.4471], ["C", 0.8333, 0.1667, 0.4471], ["Si", 1.0, 0.5, 0.4031], ["Si", 0.1667, 0.8333, 0.4031], ["Si", 0.0, 0.0, 0.4031], ["Si", 0.1667, 0.3333, 0.4031], ["Si", 0.3333, 0.6667, 0.4031], ["Si", 0.3333, 0.1667, 0.4031], ["Si", 0.5, 0.5, 0.4031], ["Si", 0.6667, 0.8333, 0.4031], ["Si", 0.5, 1.0, 0.4031], ["Si", 0.6667, 0.3333, 0.4031], ["Si", 0.8333, 0.6667, 0.4031], ["Si", 0.8333, 0.1667, 0.4031], ["C", 0.1667, 0.6667, 0.3884], ["C", 0.3333, 0.0, 0.3884], ["C", 0.1667, 0.1667, 0.3884], ["C", 0.3333, 0.5, 0.3884], ["C", 0.5, 0.8333, 0.3884], ["C", 0.5, 0.3333, 0.3884], ["C", 0.6667, 0.6667, 0.3884], ["C", 0.8333, 0.0, 0.3884], ["C", 0.6667, 0.1667, 0.3884], ["C", 0.8333, 0.5, 0.3884], ["C", 0.0, 0.8333, 0.3884], ["C", 0.0, 0.3333, 0.3884], ["H", 0.1667, 0.6667, 0.3636], ["H", 0.3333, 0.0, 0.3636], ["H", 0.1667, 0.1667, 0.3636], ["H", 0.3333, 0.5, 0.3636], ["H", 0.5, 0.8333, 0.3636], ["H", 0.5, 0.3333, 0.3636], ["H", 0.6667, 0.6667, 0.3636], ["H", 0.8333, 0.0, 0.3636], ["H", 0.6667, 0.1667, 0.3636], ["H", 0.8333, 0.5, 0.3636], ["H", 0.0, 0.8333, 0.3636], ["H", 0.0, 0.3333, 0.3636], ["Si", 0.0066, 0.5053, 0.9997], ["Si", 0.1676, 0.8327, 0.9987], ["Si", 0.9987, 0.9987, 0.9975], ["Si", 0.1682, 0.3342, 0.9998], ["Si", 0.3355, 0.6727, 0.9996], ["Si", 0.3324, 0.166, 0.0004], ["Si", 0.4985, 0.4966, 0.998], ["Si", 0.662, 0.8314, 0.9993], ["Si", 0.5039, 0.0066, 0.0004], ["Si", 0.668, 0.3349, 0.0003], ["Si", 0.8319, 0.6672, 0.9999], ["Si", 0.8334, 0.172, 0.0008], ["C", 0.1695, 0.669, 0.0153], ["C", 0.3334, 0.0009, 0.0139], ["C", 0.165, 0.1656, 0.0141], ["C", 0.3354, 0.5027, 0.013], ["C", 0.5006, 0.837, 0.0146], ["C", 0.4999, 0.3333, 0.0143], ["C", 0.6637, 0.665, 0.0137], ["C", 0.8322, 0.0004, 0.0127], ["C", 0.6688, 0.1711, 0.0157], ["C", 0.8361, 0.5018, 0.0139], ["C", 0.9998, 0.834, 0.0132], ["C", 0.0029, 0.3361, 0.0143], ["Si", 0.1673, 0.6672, 0.0586], ["Si", 0.3331, 0.9999, 0.0582], ["Si", 0.166, 0.1661, 0.0582], ["Si", 0.3339, 0.5006, 0.058], ["Si", 0.4999, 0.8339, 0.0585], ["Si", 0.5, 0.3334, 0.0584], ["Si", 0.6658, 0.6661, 0.0581], ["Si", 0.8332, 0.9998, 0.0578], ["Si", 0.667, 0.1676, 0.059], ["Si", 0.8341, 0.5005, 0.0583], ["Si", 0.0, 0.8336, 0.0578], ["Si", 0.0008, 0.334, 0.0585], ["C", 0.1667, 0.5, 0.0731], ["C", 0.3333, 0.8333, 0.0731], ["C", 0.1667, 1.0, 0.0731], ["C", 0.3333, 0.3333, 0.0731], ["C", 0.5, 0.6667, 0.0731], ["C", 0.5, 0.1667, 0.0731], ["C", 0.6667, 0.5, 0.0731], ["C", 0.8333, 0.8333, 0.0731], ["C", 0.6667, 1.0, 0.0731], ["C", 0.8333, 0.3333, 0.0731], ["C", 0.0, 0.6667, 0.0731], ["C", 0.0, 0.1667, 0.0731], ["Si", 0.1667, 0.5, 0.1171], ["Si", 0.3333, 0.8333, 0.1171], ["Si", 0.1667, 1.0, 0.1171], ["Si", 0.3333, 0.3333, 0.1171], ["Si", 0.5, 0.6667, 0.1171], ["Si", 0.5, 0.1667, 0.1171], ["Si", 0.6667, 0.5, 0.1171], ["Si", 0.8333, 0.8333, 0.1171], ["Si", 0.6667, 1.0, 0.1171], ["Si", 0.8333, 0.3333, 0.1171], ["Si", 0.0, 0.6667, 0.1171], ["Si", 0.0, 0.1667, 0.1171], ["C", 0.1667, 0.6667, 0.1318], ["C", 0.3333, 0.0, 0.1318], ["C", 0.1667, 0.1667, 0.1318], ["C", 0.3333, 0.5, 0.1318], ["C", 0.5, 0.8333, 0.1318], ["C", 0.5, 0.3333, 0.1318], ["C", 0.6667, 0.6667, 0.1318], ["C", 0.8333, 0.0, 0.1318], ["C", 0.6667, 0.1667, 0.1318], ["C", 0.8333, 0.5, 0.1318], ["C", 0.0, 0.8333, 0.1318], ["C", 0.0, 0.3333, 0.1318], ["Si", 0.1667, 0.6667, 0.1757], ["Si", 0.3333, 0.0, 0.1757], ["Si", 0.1667, 0.1667, 0.1757], ["Si", 0.3333, 0.5, 0.1757], ["Si", 0.5, 0.8333, 0.1757], ["Si", 0.5, 0.3333, 0.1757], ["Si", 0.6667, 0.6667, 0.1757], ["Si", 0.8333, 0.0, 0.1757], ["Si", 0.6667, 0.1667, 0.1757], ["Si", 0.8333, 0.5, 0.1757], ["Si", 0.0, 0.8333, 0.1757], ["Si", 0.0, 0.3333, 0.1757], ["C", 1.0, 0.5, 0.1902], ["C", 0.1667, 0.8333, 0.1902], ["C", 0.0, 0.0, 0.1902], ["C", 0.1667, 0.3333, 0.1902], ["C", 0.3333, 0.6667, 0.1902], ["C", 0.3333, 0.1667, 0.1902], ["C", 0.5, 0.5, 0.1902], ["C", 0.6667, 0.8333, 0.1902], ["C", 0.5, 1.0, 0.1902], ["C", 0.6667, 0.3333, 0.1902], ["C", 0.8333, 0.6667, 0.1902], ["C", 0.8333, 0.1667, 0.1902], ["Si", 1.0, 0.5, 0.2342], ["Si", 0.1667, 0.8333, 0.2342], ["Si", 0.0, 0.0, 0.2342], ["Si", 0.1667, 0.3333, 0.2342], ["Si", 0.3333, 0.6667, 0.2342], ["Si", 0.3333, 0.1667, 0.2342], ["Si", 0.5, 0.5, 0.2342], ["Si", 0.6667, 0.8333, 0.2342], ["Si", 0.5, 1.0, 0.2342], ["Si", 0.6667, 0.3333, 0.2342], ["Si", 0.8333, 0.6667, 0.2342], ["Si", 0.8333, 0.1667, 0.2342], ["C", 0.1667, 0.6667, 0.2489], ["C", 0.3333, 0.0, 0.2489], ["C", 0.1667, 0.1667, 0.2489], ["C", 0.3333, 0.5, 0.2489], ["C", 0.5, 0.8333, 0.2489], ["C", 0.5, 0.3333, 0.2489], ["C", 0.6667, 0.6667, 0.2489], ["C", 0.8333, 0.0, 0.2489], ["C", 0.6667, 0.1667, 0.2489], ["C", 0.8333, 0.5, 0.2489], ["C", 0.0, 0.8333, 0.2489], ["C", 0.0, 0.3333, 0.2489], ["H", 0.1667, 0.6667, 0.2738], ["H", 0.3333, 0.0, 0.2738], ["H", 0.1667, 0.1667, 0.2738], ["H", 0.3333, 0.5, 0.2738], ["H", 0.5, 0.8333, 0.2738], ["H", 0.5, 0.3333, 0.2738], ["H", 0.6667, 0.6667, 0.2738], ["H", 0.8333, 0.0, 0.2738], ["H", 0.6667, 0.1667, 0.2738], ["H", 0.8333, 0.5, 0.2738], ["H", 0.0, 0.8333, 0.2738], ["H", 0.0, 0.3333, 0.2738], ["Be", 0.0655, 0.9957, 0.9278], ["Ti", 0.7232, 0.0604, 0.824], ["N", 0.4518, 0.8559, 0.7283], ["N", 0.8403, 0.4858, 0.8038], ["Be", 0.1508, 0.3306, 0.7403], ["Ti", 0.2722, 0.8181, 0.7099], ["O", 0.3654, 0.8029, 0.8575], ["N", 0.546, 0.0252, 0.8081], ["O", 0.3848, 0.264, 0.8937], ["Ti", 0.8245, 0.311, 0.7062], ["N", 0.14, 0.6485, 0.7302], ["Ti", 0.3173, 0.294, 0.9349], ["O", 0.6594, 0.7916, 0.8973], ["N", 0.1764, 0.4723, 0.8443], ["N", 0.1334, 0.1697, 0.9144], ["Ti", 0.9653, 0.5478, 0.7648], ["O", 0.0095, 0.3396, 0.7255], ["O", 0.335, 0.6879, 0.9608], ["Ti", 0.1558, 0.5123, 0.704], ["O", 0.8349, 0.1952, 0.9628], ["Be", 0.7662, 0.9637, 0.8864], ["O", 0.9538, 0.1568, 0.8243], ["O", 0.8567, 0.7159, 0.8689], ["O", 0.2532, 0.8763, 0.7922], ["O", 0.9495, 0.9441, 0.775], ["N", 0.195, 0.2021, 0.7282], ["O", 0.6984, 0.8823, 0.8155], ["O", 0.296, 0.6709, 0.6764], ["O", 0.8168, 0.2788, 0.8462], ["Be", 0.1854, 0.6886, 0.9491], ["O", 0.1944, 0.362, 0.6747], ["O", 0.8452, 0.6592, 0.6753], ["O", 0.9927, 0.475, 0.6751], ["N", 0.802, 0.4419, 0.7351], ["Be", 0.2137, 0.0668, 0.8298], ["O", 0.8084, 0.6538, 0.9615], ["N", 0.0292, 0.6203, 0.8533], ["O", 0.6513, 0.2182, 0.9015], ["O", 0.2548, 0.9743, 0.7334], ["Ti", 0.6625, 0.1088, 0.9314], ["O", 0.0617, 0.8984, 0.8349], ["O", 0.7274, 0.6552, 0.7274], ["Be", 0.8286, 0.0077, 0.6878], ["O", 0.6155, 0.3518, 0.8517], ["O", 0.6334, 0.8124, 0.9615], ["Ti", 0.9919, 0.2125, 0.9318], ["O", 0.8062, 0.0703, 0.9151], ["O", 0.011, 0.3625, 0.9114], ["Ti", 0.3709, 0.2926, 0.7693], ["O", 0.3114, 0.1736, 0.6755], ["Ti", 0.9916, 0.1315, 0.7857], ["Be", 0.0138, 0.112, 0.8514], ["Be", 0.5063, 0.9069, 0.8766], ["O", 0.3821, 0.1212, 0.8379], ["O", 0.5378, 0.2558, 0.7826], ["Be", 0.9837, 0.7694, 0.693], ["O", 0.1717, 0.3277, 0.9612], ["O", 0.3283, 0.1725, 0.9615], ["O", 0.1617, 0.3123, 0.7772], ["O", 0.1447, 0.6504, 0.9113], ["Ti", 0.0012, 0.689, 0.8927], ["N", 0.3805, 0.6824, 0.7927], ["O", 0.907, 0.9864, 0.8704], ["Be", 0.9938, 0.4854, 0.9269], ["Ti", 0.65, 0.6498, 0.8723], ["N", 0.3084, 0.4953, 0.7282], ["Ti", 0.1388, 0.9251, 0.7692], ["Ti", 0.5012, 0.7496, 0.9295], ["O", 0.8253, 0.1285, 0.7764], ["O", 0.0738, 0.4873, 0.7901], ["O", 0.4829, 0.9995, 0.6769], ["O", 0.987, 0.8642, 0.7219], ["N", 0.6664, 0.1583, 0.728], ["Ti", 0.9759, 0.4461, 0.8306], ["Be", 0.7087, 0.2875, 0.8692], ["O", 0.9967, 0.9975, 0.9595], ["Ti", 0.8122, 0.8401, 0.7432], ["Be", 0.547, 0.0106, 0.7096], ["Ti", 0.2594, 0.482, 0.8056], ["O", 0.6682, 0.3419, 0.9615], ["O", 0.5055, 0.9091, 0.9129], ["Be", 0.4801, 0.1317, 0.8096], ["O", 0.8335, 0.159, 0.675], ["N", 0.7216, 0.6358, 0.8197], ["Be", 0.2259, 0.1978, 0.8833], ["O", 0.8102, 0.9957, 0.7251], ["O", 0.4918, 0.4748, 0.9591], ["Ti", 0.4308, 0.6959, 0.748], ["O", 0.2201, 0.1045, 0.7904], ["O", 0.1749, 0.1672, 0.8504], ["N", 0.4443, 0.4487, 0.7955], ["O", 0.8681, 0.5229, 0.9144], ["Ti", 0.6429, 0.4368, 0.812], ["O", 0.9943, 0.0219, 0.6746], ["O", 0.6933, 0.348, 0.6766], ["Ti", 0.3499, 0.3622, 0.7043], ["Ti", 0.6759, 0.4907, 0.7086], ["Ti", 0.1559, 0.0423, 0.7032], ["Be", 0.7527, 0.0854, 0.7445], ["Ti", 0.7011, 0.4992, 0.9374], ["O", 0.3662, 0.5993, 0.9034], ["Ti", 0.245, 0.6141, 0.876], ["O", 0.614, 0.5202, 0.9025], ["O", 0.659, 0.9985, 0.8641], ["O", 0.4993, 0.6287, 0.8471], ["Ti", 0.9285, 0.6976, 0.8245], ["Ti", 0.3821, 0.8473, 0.813], ["O", 0.0354, 0.5268, 0.962], ["Be", 0.9781, 0.892, 0.8692], ["O", 0.0605, 0.8853, 0.9019], ["O", 0.6976, 0.864, 0.6746], ["N", 0.1484, 0.8504, 0.6779], ["O", 0.9886, 0.7271, 0.7785], ["Be", 0.4552, 0.2412, 0.8637], ["O", 0.1708, 0.8175, 0.9615], ["O", 0.6191, 0.7533, 0.7616], ["N", 0.5017, 0.3505, 0.7303], ["Be", 0.6181, 0.2762, 0.7465], ["O", 0.5279, 0.0353, 0.9633], ["O", 0.5142, 0.4897, 0.6761], ["Ti", 0.5819, 0.6898, 0.8073]]}, "structure_after_r2scan": {"lattice_angstrom": [[9.228, 5.328, 0.0], [-9.228, 5.328, 0.0], [0.0, 0.0, 42.998]], "sites_fractional": [["Si", 0.9982, 0.4959, 0.6372], ["Si", 0.1623, 0.8358, 0.6385], ["Si", 0.9977, 0.0028, 0.6363], ["Si", 0.1698, 0.3367, 0.6372], ["Si", 0.3286, 0.6686, 0.6383], ["Si", 0.3307, 0.1663, 0.6369], ["Si", 0.5033, 0.4997, 0.6381], ["Si", 0.6693, 0.8356, 0.6383], ["Si", 0.496, 0.9987, 0.6394], ["Si", 0.6701, 0.333, 0.6379], ["Si", 0.8342, 0.6646, 0.6374], ["Si", 0.8332, 0.1648, 0.6369], ["C", 0.1628, 0.6673, 0.6234], ["C", 0.3318, 0.0001, 0.6235], ["C", 0.1665, 0.1685, 0.6225], ["C", 0.3369, 0.5042, 0.6237], ["C", 0.4985, 0.833, 0.6245], ["C", 0.501, 0.3319, 0.6237], ["C", 0.6674, 0.6664, 0.6238], ["C", 0.8327, 0.0008, 0.6216], ["C", 0.665, 0.1648, 0.6239], ["C", 0.8335, 0.4986, 0.6225], ["C", 0.9972, 0.8346, 0.6228], ["C", 0.0007, 0.3319, 0.6226], ["Si", 0.1657, 0.6669, 0.5792], ["Si", 0.333, 0.9998, 0.5793], ["Si", 0.1663, 0.1669, 0.5786], ["Si", 0.3345, 0.5014, 0.5792], ["Si", 0.4995, 0.8331, 0.5797], ["Si", 0.5004, 0.3328, 0.5792], ["Si", 0.6666, 0.6666, 0.5793], ["Si", 0.8333, 0.0001, 0.5784], ["Si", 0.6659, 0.166, 0.5793], ["Si", 0.8335, 0.4996, 0.5788], ["Si", 0.9993, 0.8334, 0.5789], ["Si", 0.0001, 0.3327, 0.5788], ["C", 0.1667, 0.5, 0.5643], ["C", 0.3333, 0.8333, 0.5643], ["C", 0.1667, 1.0, 0.5643], ["C", 0.3333, 0.3333, 0.5643], ["C", 0.5, 0.6667, 0.5643], ["C", 0.5, 0.1667, 0.5643], ["C", 0.6667, 0.5, 0.5643], ["C", 0.8333, 0.8333, 0.5643], ["C", 0.6667, 1.0, 0.5643], ["C", 0.8333, 0.3333, 0.5643], ["C", 0.0, 0.6667, 0.5643], ["C", 0.0, 0.1667, 0.5643], ["Si", 0.1667, 0.5, 0.5202], ["Si", 0.3333, 0.8333, 0.5202], ["Si", 0.1667, 1.0, 0.5202], ["Si", 0.3333, 0.3333, 0.5202], ["Si", 0.5, 0.6667, 0.5202], ["Si", 0.5, 0.1667, 0.5202], ["Si", 0.6667, 0.5, 0.5202], ["Si", 0.8333, 0.8333, 0.5202], ["Si", 0.6667, 1.0, 0.5202], ["Si", 0.8333, 0.3333, 0.5202], ["Si", 0.0, 0.6667, 0.5202], ["Si", 0.0, 0.1667, 0.5202], ["C", 0.1667, 0.6667, 0.5055], ["C", 0.3333, 0.0, 0.5055], ["C", 0.1667, 0.1667, 0.5055], ["C", 0.3333, 0.5, 0.5055], ["C", 0.5, 0.8333, 0.5055], ["C", 0.5, 0.3333, 0.5055], ["C", 0.6667, 0.6667, 0.5055], ["C", 0.8333, 0.0, 0.5055], ["C", 0.6667, 0.1667, 0.5055], ["C", 0.8333, 0.5, 0.5055], ["C", 0.0, 0.8333, 0.5055], ["C", 0.0, 0.3333, 0.5055], ["Si", 0.1667, 0.6667, 0.4616], ["Si", 0.3333, 0.0, 0.4616], ["Si", 0.1667, 0.1667, 0.4616], ["Si", 0.3333, 0.5, 0.4616], ["Si", 0.5, 0.8333, 0.4616], ["Si", 0.5, 0.3333, 0.4616], ["Si", 0.6667, 0.6667, 0.4616], ["Si", 0.8333, 0.0, 0.4616], ["Si", 0.6667, 0.1667, 0.4616], ["Si", 0.8333, 0.5, 0.4616], ["Si", 0.0, 0.8333, 0.4616], ["Si", 0.0, 0.3333, 0.4616], ["C", 1.0, 0.5, 0.4471], ["C", 0.1667, 0.8333, 0.4471], ["C", 0.0, 0.0, 0.4471], ["C", 0.1667, 0.3333, 0.4471], ["C", 0.3333, 0.6667, 0.4471], ["C", 0.3333, 0.1667, 0.4471], ["C", 0.5, 0.5, 0.4471], ["C", 0.6667, 0.8333, 0.4471], ["C", 0.5, 1.0, 0.4471], ["C", 0.6667, 0.3333, 0.4471], ["C", 0.8333, 0.6667, 0.4471], ["C", 0.8333, 0.1667, 0.4471], ["Si", 1.0, 0.5, 0.4031], ["Si", 0.1667, 0.8333, 0.4031], ["Si", 0.0, 0.0, 0.4031], ["Si", 0.1667, 0.3333, 0.4031], ["Si", 0.3333, 0.6667, 0.4031], ["Si", 0.3333, 0.1667, 0.4031], ["Si", 0.5, 0.5, 0.4031], ["Si", 0.6667, 0.8333, 0.4031], ["Si", 0.5, 1.0, 0.4031], ["Si", 0.6667, 0.3333, 0.4031], ["Si", 0.8333, 0.6667, 0.4031], ["Si", 0.8333, 0.1667, 0.4031], ["C", 0.1667, 0.6667, 0.3884], ["C", 0.3333, 0.0, 0.3884], ["C", 0.1667, 0.1667, 0.3884], ["C", 0.3333, 0.5, 0.3884], ["C", 0.5, 0.8333, 0.3884], ["C", 0.5, 0.3333, 0.3884], ["C", 0.6667, 0.6667, 0.3884], ["C", 0.8333, 0.0, 0.3884], ["C", 0.6667, 0.1667, 0.3884], ["C", 0.8333, 0.5, 0.3884], ["C", 0.0, 0.8333, 0.3884], ["C", 0.0, 0.3333, 0.3884], ["H", 0.1667, 0.6667, 0.3636], ["H", 0.3333, 0.0, 0.3636], ["H", 0.1667, 0.1667, 0.3636], ["H", 0.3333, 0.5, 0.3636], ["H", 0.5, 0.8333, 0.3636], ["H", 0.5, 0.3333, 0.3636], ["H", 0.6667, 0.6667, 0.3636], ["H", 0.8333, 0.0, 0.3636], ["H", 0.6667, 0.1667, 0.3636], ["H", 0.8333, 0.5, 0.3636], ["H", 0.0, 0.8333, 0.3636], ["H", 0.0, 0.3333, 0.3636], ["Si", 0.0058, 0.5026, 0.9999], ["Si", 0.1674, 0.8303, 0.9987], ["Si", 0.9983, 0.9963, 0.9978], ["Si", 0.1678, 0.3314, 0.9996], ["Si", 0.3346, 0.6695, 0.9999], ["Si", 0.3325, 0.1649, 0.0005], ["Si", 0.4984, 0.4956, 0.9981], ["Si", 0.6615, 0.8294, 0.9996], ["Si", 0.5034, 0.0041, 0.0004], ["Si", 0.6674, 0.3335, 0.0009], ["Si", 0.8316, 0.6653, 0.0], ["Si", 0.8323, 0.1688, 0.0006], ["C", 0.1689, 0.6669, 0.0154], ["C", 0.3332, 0.9993, 0.0138], ["C", 0.1649, 0.1638, 0.0141], ["C", 0.3345, 0.5003, 0.013], ["C", 0.4997, 0.8349, 0.0148], ["C", 0.4994, 0.3321, 0.0145], ["C", 0.664, 0.6638, 0.0139], ["C", 0.8317, 0.9984, 0.0128], ["C", 0.6683, 0.1691, 0.0156], ["C", 0.836, 0.5004, 0.0141], ["C", 0.9999, 0.832, 0.0133], ["C", 0.0021, 0.3334, 0.0141], ["Si", 0.1672, 0.6668, 0.0587], ["Si", 0.333, 0.9996, 0.0581], ["Si", 0.1659, 0.1657, 0.0582], ["Si", 0.3337, 0.5001, 0.0579], ["Si", 0.4997, 0.8336, 0.0585], ["Si", 0.4997, 0.3332, 0.0584], ["Si", 0.6657, 0.6658, 0.0582], ["Si", 0.833, 0.9994, 0.0578], ["Si", 0.6669, 0.1672, 0.059], ["Si", 0.8342, 0.5002, 0.0583], ["Si", 0.0, 0.8331, 0.0578], ["Si", 0.0006, 0.3335, 0.0583], ["C", 0.1667, 0.5, 0.0731], ["C", 0.3333, 0.8333, 0.0731], ["C", 0.1667, 1.0, 0.0731], ["C", 0.3333, 0.3333, 0.0731], ["C", 0.5, 0.6667, 0.0731], ["C", 0.5, 0.1667, 0.0731], ["C", 0.6667, 0.5, 0.0731], ["C", 0.8333, 0.8333, 0.0731], ["C", 0.6667, 1.0, 0.0731], ["C", 0.8333, 0.3333, 0.0731], ["C", 0.0, 0.6667, 0.0731], ["C", 0.0, 0.1667, 0.0731], ["Si", 0.1667, 0.5, 0.1171], ["Si", 0.3333, 0.8333, 0.1171], ["Si", 0.1667, 1.0, 0.1171], ["Si", 0.3333, 0.3333, 0.1171], ["Si", 0.5, 0.6667, 0.1171], ["Si", 0.5, 0.1667, 0.1171], ["Si", 0.6667, 0.5, 0.1171], ["Si", 0.8333, 0.8333, 0.1171], ["Si", 0.6667, 1.0, 0.1171], ["Si", 0.8333, 0.3333, 0.1171], ["Si", 0.0, 0.6667, 0.1171], ["Si", 0.0, 0.1667, 0.1171], ["C", 0.1667, 0.6667, 0.1318], ["C", 0.3333, 0.0, 0.1318], ["C", 0.1667, 0.1667, 0.1318], ["C", 0.3333, 0.5, 0.1318], ["C", 0.5, 0.8333, 0.1318], ["C", 0.5, 0.3333, 0.1318], ["C", 0.6667, 0.6667, 0.1318], ["C", 0.8333, 0.0, 0.1318], ["C", 0.6667, 0.1667, 0.1318], ["C", 0.8333, 0.5, 0.1318], ["C", 0.0, 0.8333, 0.1318], ["C", 0.0, 0.3333, 0.1318], ["Si", 0.1667, 0.6667, 0.1757], ["Si", 0.3333, 0.0, 0.1757], ["Si", 0.1667, 0.1667, 0.1757], ["Si", 0.3333, 0.5, 0.1757], ["Si", 0.5, 0.8333, 0.1757], ["Si", 0.5, 0.3333, 0.1757], ["Si", 0.6667, 0.6667, 0.1757], ["Si", 0.8333, 0.0, 0.1757], ["Si", 0.6667, 0.1667, 0.1757], ["Si", 0.8333, 0.5, 0.1757], ["Si", 0.0, 0.8333, 0.1757], ["Si", 0.0, 0.3333, 0.1757], ["C", 1.0, 0.5, 0.1902], ["C", 0.1667, 0.8333, 0.1902], ["C", 0.0, 0.0, 0.1902], ["C", 0.1667, 0.3333, 0.1902], ["C", 0.3333, 0.6667, 0.1902], ["C", 0.3333, 0.1667, 0.1902], ["C", 0.5, 0.5, 0.1902], ["C", 0.6667, 0.8333, 0.1902], ["C", 0.5, 1.0, 0.1902], ["C", 0.6667, 0.3333, 0.1902], ["C", 0.8333, 0.6667, 0.1902], ["C", 0.8333, 0.1667, 0.1902], ["Si", 1.0, 0.5, 0.2342], ["Si", 0.1667, 0.8333, 0.2342], ["Si", 0.0, 0.0, 0.2342], ["Si", 0.1667, 0.3333, 0.2342], ["Si", 0.3333, 0.6667, 0.2342], ["Si", 0.3333, 0.1667, 0.2342], ["Si", 0.5, 0.5, 0.2342], ["Si", 0.6667, 0.8333, 0.2342], ["Si", 0.5, 1.0, 0.2342], ["Si", 0.6667, 0.3333, 0.2342], ["Si", 0.8333, 0.6667, 0.2342], ["Si", 0.8333, 0.1667, 0.2342], ["C", 0.1667, 0.6667, 0.2489], ["C", 0.3333, 0.0, 0.2489], ["C", 0.1667, 0.1667, 0.2489], ["C", 0.3333, 0.5, 0.2489], ["C", 0.5, 0.8333, 0.2489], ["C", 0.5, 0.3333, 0.2489], ["C", 0.6667, 0.6667, 0.2489], ["C", 0.8333, 0.0, 0.2489], ["C", 0.6667, 0.1667, 0.2489], ["C", 0.8333, 0.5, 0.2489], ["C", 0.0, 0.8333, 0.2489], ["C", 0.0, 0.3333, 0.2489], ["H", 0.1667, 0.6667, 0.2738], ["H", 0.3333, 0.0, 0.2738], ["H", 0.1667, 0.1667, 0.2738], ["H", 0.3333, 0.5, 0.2738], ["H", 0.5, 0.8333, 0.2738], ["H", 0.5, 0.3333, 0.2738], ["H", 0.6667, 0.6667, 0.2738], ["H", 0.8333, 0.0, 0.2738], ["H", 0.6667, 0.1667, 0.2738], ["H", 0.8333, 0.5, 0.2738], ["H", 0.0, 0.8333, 0.2738], ["H", 0.0, 0.3333, 0.2738], ["Be", 0.0611, 0.9839, 0.928], ["Ti", 0.7154, 0.0316, 0.8238], ["N", 0.453, 0.8511, 0.7287], ["N", 0.8358, 0.4638, 0.8033], ["Be", 0.1454, 0.3194, 0.74], ["Ti", 0.2742, 0.8132, 0.7094], ["O", 0.359, 0.7848, 0.8583], ["N", 0.5382, 0.0052, 0.8095], ["O", 0.3801, 0.2465, 0.893], ["Ti", 0.8261, 0.3089, 0.7058], ["N", 0.147, 0.6439, 0.7308], ["Ti", 0.3159, 0.2883, 0.9342], ["O", 0.6554, 0.7715, 0.8987], ["N", 0.1721, 0.4563, 0.8439], ["N", 0.1315, 0.1582, 0.9145], ["Ti", 0.976, 0.5411, 0.7618], ["O", 0.0088, 0.3358, 0.7261], ["O", 0.3326, 0.6804, 0.961], ["Ti", 0.1598, 0.5027, 0.7027], ["O", 0.8319, 0.1849, 0.9624], ["Be", 0.7611, 0.9443, 0.887], ["O", 0.946, 0.133, 0.8241], ["O", 0.8516, 0.6977, 0.869], ["O", 0.2522, 0.8689, 0.7922], ["O", 0.9358, 0.9226, 0.7751], ["N", 0.1943, 0.1923, 0.7285], ["O", 0.6892, 0.8565, 0.8158], ["O", 0.2973, 0.6654, 0.6767], ["O", 0.8197, 0.2649, 0.8477], ["Be", 0.1843, 0.6828, 0.9493], ["O", 0.1917, 0.3579, 0.6752], ["O", 0.843, 0.6543, 0.6756], ["O", 0.9943, 0.4709, 0.6754], ["N", 0.8221, 0.4543, 0.7315], ["Be", 0.2028, 0.0463, 0.8297], ["O", 0.8083, 0.6501, 0.9617], ["N", 0.0237, 0.6029, 0.853], ["O", 0.6516, 0.2023, 0.9022], ["O", 0.254, 0.9654, 0.7333], ["Ti", 0.6593, 0.0874, 0.931], ["O", 0.0531, 0.8769, 0.835], ["O", 0.7217, 0.6444, 0.7274], ["Be", 0.8259, 0.0032, 0.6878], ["O", 0.6089, 0.3225, 0.8505], ["O", 0.6317, 0.8098, 0.9618], ["Ti", 0.9896, 0.201, 0.9318], ["O", 0.8063, 0.0524, 0.9157], ["O", 0.0081, 0.3525, 0.9121], ["Ti", 0.3557, 0.2755, 0.7692], ["O", 0.3105, 0.1688, 0.6755], ["Ti", 0.9824, 0.1119, 0.7851], ["Be", 0.006, 0.0936, 0.852], ["Be", 0.5012, 0.8876, 0.8769], ["O", 0.3693, 0.0984, 0.8377], ["O", 0.5166, 0.228, 0.7824], ["Be", 0.9813, 0.7622, 0.6934], ["O", 0.1712, 0.3207, 0.9609], ["O", 0.3307, 0.1728, 0.9616], ["O", 0.1519, 0.2929, 0.7768], ["O", 0.1441, 0.6409, 0.9114], ["Ti", 0.0007, 0.6765, 0.8927], ["N", 0.3731, 0.6673, 0.7925], ["O", 0.8994, 0.9662, 0.8705], ["Be", 0.9923, 0.476, 0.9275], ["Ti", 0.6458, 0.6325, 0.8723], ["N", 0.3061, 0.4839, 0.7287], ["Ti", 0.1303, 0.9077, 0.768], ["Ti", 0.498, 0.7307, 0.9303], ["O", 0.8145, 0.1113, 0.7773], ["O", 0.0727, 0.4738, 0.7897], ["O", 0.4779, 0.9915, 0.6773], ["O", 0.9853, 0.8537, 0.723], ["N", 0.6619, 0.1546, 0.7286], ["Ti", 0.9707, 0.4284, 0.8307], ["Be", 0.7045, 0.2669, 0.8693], ["O", 0.9953, 0.9928, 0.9598], ["Ti", 0.8028, 0.8289, 0.7423], ["Be", 0.5481, 0.0061, 0.7092], ["Ti", 0.246, 0.4675, 0.8041], ["O", 0.6673, 0.3425, 0.9623], ["O", 0.5006, 0.8885, 0.9133], ["Be", 0.4623, 0.1041, 0.8091], ["O", 0.8321, 0.1542, 0.6754], ["N", 0.7128, 0.6087, 0.8197], ["Be", 0.2217, 0.1788, 0.8832], ["O", 0.8078, 0.9915, 0.7254], ["O", 0.4926, 0.4772, 0.9591], ["Ti", 0.4258, 0.6867, 0.748], ["O", 0.2045, 0.0855, 0.7903], ["O", 0.1655, 0.1454, 0.8508], ["N", 0.4312, 0.434, 0.7945], ["O", 0.8685, 0.5148, 0.9151], ["Ti", 0.6452, 0.4104, 0.8107], ["O", 0.9931, 0.0151, 0.6753], ["O", 0.6917, 0.3422, 0.6766], ["Ti", 0.3505, 0.3516, 0.7044], ["Ti", 0.6772, 0.4828, 0.7079], ["Ti", 0.1542, 0.0333, 0.7021], ["Be", 0.7464, 0.0778, 0.7449], ["Ti", 0.7009, 0.4946, 0.9378], ["O", 0.3586, 0.5788, 0.904], ["Ti", 0.2408, 0.5963, 0.8762], ["O", 0.6076, 0.5004, 0.9019], ["O", 0.6544, 0.9777, 0.8649], ["O", 0.4955, 0.6135, 0.8474], ["Ti", 0.9219, 0.6785, 0.8247], ["Ti", 0.3729, 0.8284, 0.8133], ["O", 0.0356, 0.5226, 0.9623], ["Be", 0.9709, 0.8729, 0.8691], ["O", 0.0537, 0.8704, 0.9022], ["O", 0.6955, 0.8589, 0.6751], ["N", 0.147, 0.8461, 0.6783], ["O", 0.9883, 0.7104, 0.779], ["Be", 0.4476, 0.2196, 0.8629], ["O", 0.1709, 0.8131, 0.9616], ["O", 0.6119, 0.7394, 0.7617], ["N", 0.4979, 0.3355, 0.7304], ["Be", 0.5752, 0.2344, 0.7461], ["O", 0.5277, 0.0301, 0.9632], ["O", 0.5122, 0.4831, 0.6767], ["Ti", 0.5712, 0.6584, 0.8072]]}, "definitions": "The barrier for holes is the channel's valence edge less the insulator's, and that for electrons is the insulator's conduction edge less the channel's. By our own rule, the glass's valence edge passes over one filled level for every 20 anions, which in oxides usually puts it 0.2 to 0.7 eV under the highest, and with nitrogen can put it further. Its conduction edge passes over up to as many empty levels that are spread over fewer than ten atoms.", "run_times": ["r²SCAN and HSE06 on the channel's crystal (8 atoms): 8 s on 16 vCPUs (Intel Xeon).", "melt, quench and vibrations of the glass with PET-MAD, 6 runs (118 atoms): 3,501 to 4,304 s each on 4 vCPUs (AMD EPYC).", "r²SCAN relaxation of the glass in the DFT code, 6 runs (118 atoms): 172 to 465 s each on 16 vCPUs (AMD EPYC, Intel Xeon).", "levels of the glass in the DFT code, once with HSE06 and twice with dielectric-dependent PBE0, 6 runs (118 atoms): 264 to 665 s each on 16 vCPUs (AMD EPYC, Intel Xeon).", "melt and quench of the insulator on the channel with PET-MAD, 10 runs (289 atoms): 731 to 1,767 s each on 16 vCPUs (AMD EPYC, Intel Xeon).", "r²SCAN relaxation of the stack in the DFT code, 10 runs (385 atoms): 224 to 395 s each on 16 vCPUs (Intel Xeon)."]}